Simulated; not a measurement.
{"material": "amorphous Nd₀.₇Ca₀.₃O₁.₃₅ on GaN", "family": "amorphous insulators on GaN and silicon carbide", "design": {"channel": "GaN", "host": "Nd", "guest": "Ca", "share": 0.3, "nitrogen": 0}, "what": "one cell of amorphous Nd₀.₇Ca₀.₃O₁.₃₅", "formula": "Ca12Nd28O54", "method": "Quenched from the melt with the learned potential PET-MAD, which also gave the vibrations, and relaxed with its cell in r²SCAN (our DFT code). The gap with vibrations is from one snapshot, so its difference from the gap at rest is noisy. A gap is at Γ. It passes over one filled level for every 20 anions, and up to as many empty ones that are spread over fewer than ten atoms. The optical permittivity is from r²SCAN in VASP.", "check_against_measurements": {"summary": "Barriers for holes were compared with 18 photoemission values from three groups, mostly of simple oxides on GaN. A change of insulator within one group's values was 0.63 eV off, against 1.03 eV for predicting no change, but among the metal oxides alone it was hardly better than predicting no change. Barriers for electrons failed the same check (1.6 eV off, no better than no change), and oxynitrides, the interface's own dipole and the other properties are unchecked.", "properties": {"barrier for holes": {"bar": "missed, with an error in a change of 0.63 eV, where 0.5 was allowed and predicting no change gives 1.03", "least_change_taken_as_resolved": "0.65 eV"}}, "failed": {"barrier for electrons": "an error in a change of 1.63 eV, against a bar of 0.50 and 1.60 for predicting no change"}}, "known_limit": "Against 12 measured cases on GaN and SiC, ten of this method's conduction edges were within about 0.8 eV, as often high as low. MgO's was about 3 eV too low, and that of an oxide of Al and Ti 1.5 eV too high. So a change in the barrier for electrons between insulators was no better than predicting none. Where our DFT code holds a lanthanide's 4f shell in the core, it uses pslibrary's PAW files with an added f projector. That projector was set by agreement with VASP, so a repeat in VASP isn't wholly independent.", "caveats": ["The learned potential treated Nd as La. DFT has Nd with its 4f shell in the core, so the edges leave out any 4f levels.", "By our own rule, a cell is partly crystallised if its cations' strongest Bragg peak is over half a perfect crystal's. Glassy ones have 0.15 to 0.4 of it, and some lie between.", "The hybrid's gaps of these glasses can miss those of real films by about 2 eV either way. Silica's is 9.9 eV against a measured 8.9 (Afanas'ev and Stesmans, 2000), and MgO's barriers on GaN are 2.3 eV for holes and 0.1 for electrons, against a measured 1.2 and 2.8 (Supardan and colleagues, 2019)."], "quench_ps": 13.8, "partly_crystallised": false, "density_g_cm3": 5.149, "optical_permittivity_zz": 3.648, "gap_ev": {"r2scan": 3.108, "hse06": 4.022, "dielectric_dependent_pbe0": 4.953, "dielectric_dependent_pbe0_with_vibrations": 4.644}, "cations": {"Ca": {"anions_around": 5.083, "median_bond_angstrom": 2.309}, "Nd": {"anions_around": 6.0, "median_bond_angstrom": 2.405}}, "largest_force_left_ev_angstrom": 0.035, "structure_from_learned_potential": {"lattice_angstrom": [[12.231, 0.0, 0.0], [0.0, 12.231, 0.0], [0.0, 0.0, 12.231]], "sites_fractional": [["O", 0.8525, 0.5564, 0.4593], ["Ca", 0.1654, 0.0939, 0.764], ["Nd", 0.4111, 0.7837, 0.0892], ["Nd", 0.6962, 0.2642, 0.2239], ["Nd", 0.7231, 0.7753, 0.1489], ["Nd", 0.5747, 0.5168, 0.0817], ["O", 0.7267, 0.1877, 0.0456], ["O", 0.8081, 0.8915, 0.2999], ["Ca", 0.59, 0.1739, 0.4594], ["O", 0.0499, 0.2487, 0.7943], ["Nd", 0.6318, 0.9063, 0.3856], ["Nd", 0.908, 0.8719, 0.7755], ["Nd", 0.9564, 0.5815, 0.6228], ["O", 0.8426, 0.0425, 0.7771], ["O", 0.886, 0.2252, 0.2533], ["Nd", 0.6097, 0.2815, 0.9235], ["O", 0.288, 0.7991, 0.6157], ["Ca", 0.1938, 0.1626, 0.4193], ["Nd", 0.8968, 0.1904, 0.8978], ["O", 0.4643, 0.6323, 0.9737], ["O", 0.5807, 0.6447, 0.2139], ["O", 0.416, 0.3345, 0.8726], ["O", 0.7354, 0.3098, 0.4729], ["Nd", 0.4116, 0.2197, 0.7222], ["Ca", 0.0803, 0.4041, 0.8929], ["O", 0.5574, 0.8844, 0.1943], ["Nd", 0.4283, 0.7051, 0.5381], ["Nd", 0.4183, 0.4206, 0.4824], ["Ca", 0.4593, 0.5105, 0.8101], ["O", 0.7185, 0.8315, 0.7474], ["O", 0.1809, 0.3681, 0.0398], ["Nd", 0.6818, 0.5585, 0.3637], ["O", 0.5337, 0.8726, 0.964], ["Ca", 0.1621, 0.8609, 0.3222], ["Ca", 0.1018, 0.3027, 0.6227], ["O", 0.2548, 0.1228, 0.9205], ["Nd", 0.0608, 0.2769, 0.1556], ["O", 0.619, 0.4737, 0.8901], ["O", 0.4664, 0.3958, 0.662], ["Nd", 0.8143, 0.4946, 0.8708], ["O", 0.6962, 0.7413, 0.4491], ["O", 0.0187, 0.443, 0.2648], ["O", 0.0066, 0.1225, 0.0465], ["O", 0.3486, 0.0046, 0.7372], ["Nd", 0.8938, 0.0285, 0.1838], ["Nd", 0.3276, 0.2603, 0.0154], ["O", 0.0705, 0.4602, 0.5312], ["O", 0.5522, 0.1091, 0.8657], ["O", 0.5174, 0.6745, 0.7182], ["O", 0.2759, 0.3541, 0.3662], ["O", 0.2909, 0.8825, 0.2012], ["Nd", 0.1879, 0.0055, 0.0843], ["O", 0.052, 0.9387, 0.2021], ["Nd", 0.1573, 0.5264, 0.3829], ["Ca", 0.1145, 0.8415, 0.571], ["O", 0.7659, 0.3117, 0.8092], ["O", 0.3965, 0.1235, 0.405], ["O", 0.9351, 0.7777, 0.6106], ["O", 0.211, 0.1684, 0.2074], ["O", 0.4436, 0.8607, 0.426], ["O", 0.7779, 0.9341, 0.0603], ["O", 0.9312, 0.3848, 0.0002], ["O", 0.9928, 0.5376, 0.8016], ["Ca", 0.2592, 0.8439, 0.7897], ["Nd", 0.6091, 0.7315, 0.872], ["O", 0.6004, 0.0035, 0.5431], ["Ca", 0.4035, 0.0071, 0.9127], ["Ca", 0.4184, 0.987, 0.271], ["Nd", 0.361, 0.986, 0.5472], ["O", 0.7769, 0.5432, 0.6925], ["Nd", 0.893, 0.7514, 0.4028], ["O", 0.8378, 0.6615, 0.247], ["O", 0.0863, 0.7161, 0.4149], ["O", 0.2891, 0.8706, 0.969], ["Nd", 0.8952, 0.5194, 0.1443], ["O", 0.5335, 0.3348, 0.3577], ["O", 0.5739, 0.5441, 0.5159], ["Nd", 0.9144, 0.3433, 0.4122], ["O", 0.5864, 0.205, 0.647], ["O", 0.5183, 0.3267, 0.1037], ["O", 0.1906, 0.9748, 0.4644], ["Nd", 0.399, 0.2465, 0.2604], ["O", 0.4155, 0.0855, 0.1021], ["Ca", 0.6848, 0.6838, 0.6203], ["O", 0.0935, 0.9169, 0.7483], ["O", 0.6113, 0.1015, 0.278], ["Nd", 0.6079, 0.0285, 0.0711], ["O", 0.749, 0.6329, 0.0081], ["O", 0.2527, 0.1989, 0.6199], ["Nd", 0.6698, 0.3823, 0.6331], ["O", 0.0341, 0.2278, 0.4766], ["O", 0.7346, 0.4504, 0.1986], ["Nd", 0.6584, 0.0332, 0.7186], ["O", 0.3218, 0.5784, 0.4591]]}, "structure_after_r2scan": {"lattice_angstrom": [[11.912, 0.049, 0.073], [0.049, 11.981, 0.161], [0.073, 0.161, 12.168]], "sites_fractional": [["O", 0.8502, 0.5545, 0.4494], ["Ca", 0.1593, 0.0872, 0.7709], ["Nd", 0.4216, 0.779, 0.0996], ["Nd", 0.6962, 0.2665, 0.2186], ["Nd", 0.7225, 0.7805, 0.1433], ["Nd", 0.575, 0.5158, 0.0782], ["O", 0.7303, 0.1933, 0.046], ["O", 0.8081, 0.8964, 0.2972], ["Ca", 0.5935, 0.1805, 0.4659], ["O", 0.0479, 0.2462, 0.7974], ["Nd", 0.6352, 0.9154, 0.3851], ["Nd", 0.9051, 0.8686, 0.7768], ["Nd", 0.9549, 0.5825, 0.6145], ["O", 0.8439, 0.0436, 0.7804], ["O", 0.8854, 0.2247, 0.253], ["Nd", 0.6106, 0.285, 0.9206], ["O", 0.2883, 0.7975, 0.6173], ["Ca", 0.1894, 0.1588, 0.4169], ["Nd", 0.8945, 0.188, 0.9007], ["O", 0.4535, 0.6309, 0.9769], ["O", 0.5719, 0.6503, 0.2024], ["O", 0.4199, 0.3342, 0.8758], ["O", 0.7326, 0.3218, 0.4763], ["Nd", 0.4057, 0.2163, 0.731], ["Ca", 0.0863, 0.4048, 0.8879], ["O", 0.562, 0.8884, 0.2017], ["Nd", 0.4296, 0.7031, 0.535], ["Nd", 0.4124, 0.4221, 0.4788], ["Ca", 0.4465, 0.5124, 0.8109], ["O", 0.7134, 0.8338, 0.7546], ["O", 0.1845, 0.3714, 0.037], ["Nd", 0.6767, 0.5575, 0.361], ["O", 0.5481, 0.8652, 0.9776], ["Ca", 0.1655, 0.8506, 0.3276], ["Ca", 0.0956, 0.2929, 0.6218], ["O", 0.268, 0.1285, 0.9089], ["Nd", 0.0622, 0.2783, 0.1508], ["O", 0.6163, 0.4844, 0.8859], ["O", 0.4462, 0.3979, 0.6607], ["Nd", 0.8176, 0.4938, 0.8645], ["O", 0.6904, 0.74, 0.4414], ["O", 0.0184, 0.4417, 0.2588], ["O", 0.0149, 0.122, 0.0447], ["O", 0.3719, 0.9949, 0.7387], ["Nd", 0.8983, 0.0299, 0.1837], ["Nd", 0.3312, 0.2558, 0.0193], ["O", 0.0631, 0.4513, 0.5274], ["O", 0.5612, 0.1068, 0.8781], ["O", 0.5137, 0.6765, 0.7155], ["O", 0.2711, 0.3561, 0.3633], ["O", 0.2946, 0.8756, 0.206], ["Nd", 0.1944, 0.0023, 0.0892], ["O", 0.0564, 0.9328, 0.2057], ["Nd", 0.1512, 0.5226, 0.3813], ["Ca", 0.1114, 0.8391, 0.5748], ["O", 0.7671, 0.3162, 0.81], ["O", 0.3978, 0.1277, 0.41], ["O", 0.9202, 0.7768, 0.6093], ["O", 0.2141, 0.1695, 0.2053], ["O", 0.4478, 0.8638, 0.4312], ["O", 0.7865, 0.9423, 0.0594], ["O", 0.9314, 0.3877, 0.996], ["O", 0.9969, 0.5424, 0.7939], ["Ca", 0.2689, 0.8327, 0.7942], ["Nd", 0.6057, 0.7212, 0.8729], ["O", 0.6103, 0.0073, 0.5458], ["Ca", 0.4101, 0.0003, 0.9164], ["Ca", 0.4158, 0.9873, 0.276], ["Nd", 0.3602, 0.9852, 0.5512], ["O", 0.7767, 0.5453, 0.6867], ["Nd", 0.8883, 0.7488, 0.3948], ["O", 0.8423, 0.6675, 0.2371], ["O", 0.0793, 0.707, 0.4258], ["O", 0.2889, 0.8695, 0.9742], ["Nd", 0.8939, 0.522, 0.1381], ["O", 0.5346, 0.3473, 0.3511], ["O", 0.5687, 0.5405, 0.5158], ["Nd", 0.9121, 0.3439, 0.4087], ["O", 0.5837, 0.2096, 0.6561], ["O", 0.5198, 0.3249, 0.1023], ["O", 0.1899, 0.9713, 0.4631], ["Nd", 0.4013, 0.2495, 0.2644], ["O", 0.4128, 0.0834, 0.1033], ["Ca", 0.6911, 0.6994, 0.62], ["O", 0.0952, 0.9063, 0.7524], ["O", 0.6092, 0.1057, 0.2795], ["Nd", 0.6114, 0.0328, 0.0727], ["O", 0.7512, 0.6335, 0.0018], ["O", 0.251, 0.1839, 0.6227], ["Nd", 0.6594, 0.3937, 0.6331], ["O", 0.0263, 0.2189, 0.4789], ["O", 0.7324, 0.4544, 0.1985], ["Nd", 0.6578, 0.0321, 0.724], ["O", 0.3207, 0.5829, 0.4471]]}, "run_times": ["r²SCAN and HSE06 on the channel's crystal in our DFT code (4 atoms): 11 s on 16 vCPUs (Intel Xeon).", "melt, quench and vibrations of the glass with PET-MAD, 6 runs (94 atoms): 1,432 to 1,549 s each on 4 vCPUs (AMD EPYC).", "r²SCAN relaxation of the glass in our DFT code, 6 runs (94 atoms): 232 to 906 s each on 16 vCPUs (AMD EPYC, Intel Xeon).", "levels of the glass in our DFT code, once with HSE06 and twice with dielectric-dependent PBE0, 6 runs (94 atoms): 239 to 654 s each on 16 vCPUs (AMD EPYC, Intel Xeon).", "melt and quench of the insulator on the channel with PET-MAD, 10 runs (278 atoms): 855 to 1,534 s each on 16 vCPUs (AMD EPYC, Intel Xeon).", "r²SCAN relaxation of the stack in our DFT code, 10 runs (368 atoms): 511 to 2,092 s each on 16 vCPUs (AMD EPYC, Intel Xeon)."]}